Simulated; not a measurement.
{"material": "Re(0001) on ZnO(11−20) (wurtzite structure)", "family": "metal films on oxides and halides", "design": {"metal": "Re(0001)", "substrate": "ZnO(11-20)"}, "interface": "Re(0001) on ZnO(11−20) (wurtzite structure)", "metal_structure": "hcp", "model": "A clean film on a clean face, at 0 K. It is strained to a common cell with at least six of its atoms to a layer, and never to a smaller one or a multiple of that, even where the two lattices match, so it usually meets the face at many different sites. The work of adhesion is the work to part them, or twice the metal's surface energy if that is less. The contact angle follows from it by the Young–Dupré equation.", "method": "r²SCAN+rVV10 with PAW at 450 eV, in the DFT code. The learned potential PET-MAD searched for the face's reconstruction and the film's placing, and DFT relaxed the lowest that it found, with the ceramic's lower half held and the film's outer layers rigid. There is no dipole correction. Each material's crystal and surface energy, and an insulator's band edges, were calculated once beforehand, and aren't among this design's timed runs.", "check_against_measurements": {"summary": "The work of adhesion was compared with published wetting, mostly read at second hand (Harding 1970, Ogino 1973, Li 1992, Gladkikh 2015, and others). Nearly all is of liquid drops, whose works were divided by 0.78, the median ratio of the liquids' measured tensions to the calculated surface energies. On 46 pairs, changes were 0.73 J/m² off, against 0.84 for predicting none, but changes of substrate alone were no better than predicting none, and Fe, Co and Ni on silica came out about 1 J/m² too low. So the least change is supported only for a change of metal. A single contact angle, fitted to all pairs, does better, at 0.60. Pairs that reacted in the laboratory were left out, though some are allowed here, such as Ti on MgO. The angle was not scored, and the height and the barrier are unchecked. Three pairs that were found later, on Y₂O₃ and BaTiO₃, were missed by 0.4 to 0.6 J/m², and leave those figures nearly as they are. Only 16 of the listed crystals were compared, so the rest are unchecked, as are films of Sb, Bi and compounds.", "properties": {"work of adhesion": {"bar": "missed, with an error in a change of 0.73 J/m² where at most 0.45 was allowed, and 73% of signs right where 80% were needed", "least_change_taken_as_resolved": "0.8 J/m²"}}, "failed": {"a work of adhesion's change between two substrates": "an error in a change of 0.68 J/m², against a bar of 0.45 and 0.60 for predicting no change"}}, "warnings": ["A barrier below about 1 eV may be no barrier at all, since r²SCAN's Fermi level stops near its own conduction edge, which lies up to 0.8 eV below HSE06's."], "caution": "Some of these results are doubtful; see the notes after them.", "work_of_adhesion_J_per_m2": 1.95, "work_to_part_J_per_m2": 1.95, "work_to_part_before_sides_relax_J_per_m2": 4.38, "work_to_part_by_PET_MAD_J_per_m2": 1.77, "given_back_as_sides_relax_J_per_m2": {"film": 0.21, "ceramic": 2.22}, "contact_angle_degrees": 113, "metal_surface_energy_J_per_m2": 3.21, "ceramic_surface_energy_mean_of_both_faces_J_per_m2": 1.36, "first_layer_above_highest_ceramic_atom_angstrom": 1.18, "first_layer_to_nearest_ceramic_atom": {"Re–Zn": {"least_angstrom": 2.53, "mean_angstrom": 2.67, "film_atoms": 13, "film_atoms_near_the_least": 12, "near_means_within_angstrom": 0.35}, "Re–O": {"least_angstrom": 2.04, "mean_angstrom": 2.47, "film_atoms": 13, "film_atoms_near_the_least": 9, "near_means_within_angstrom": 0.35}}, "in_the_top_angstrom_of_a_cell_of_the_bare_face": "2 O and 2 Zn", "area_angstrom2": 87.1, "film_principal_strains": [0.0493, -0.0272], "angle_as_laid_between_film_shortest_in_plane_bond_and_face_shortest_repeat_degrees": 8.7, "k_mesh": [4, 2, 1], "electron_barrier_with_HSE06_edges_eV": -0.27, "ceramic_HSE06_gap_on_its_mesh_eV": 2.56, "barrier_range_over_the_middle_atoms_eV": 1.09, "barrier_definition": "The bulk's HSE06 conduction edge, lined up on the electrostatic potential at the slab's middle atoms, less the slab's r²SCAN+rVV10 Fermi level. The range is the span of those atoms' line-ups. That span is between single sites of a thin, relaxed slab, and isn't the mean's error. In 173 test designs the innermost atoms alone moved the mean by at most about 0.25 eV.", "bulk_HSE06_and_r2SCAN_edges_seconds_on_16_CPUs": 14, "structure_relaxed_by_PET_MAD": {"cell_angstrom": [[-5.586, 5.195, 0.0], [-5.586, -10.391, 0.0], [0.0, 0.0, 27.928]], "elements": ["Zn", "Zn", "Zn", "Zn", "Zn", "Zn", "O", "O", "O", "O", "O", "O", "Zn", "Zn", "Zn", "Zn", "Zn", "Zn", "O", "O", "O", "O", "O", "O", "Zn", "Zn", "Zn", "Zn", "Zn", "Zn", "O", "O", "O", "O", "O", "O", "Zn", "Zn", "Zn", "O", "O", "O", "Zn", "Zn", "Zn", "O", "O", "O", "Zn", "Zn", "Zn", "O", "O", "O", "Zn", "Zn", "Zn", "O", "O", "O", "Zn", "Zn", "Zn", "Zn", "Zn", "Zn", "O", "O", "O", "O", "O", "O", "Re", "Re", "Re", "Re", "Re", "Re", "Re", "Re", "Re", "Re", "Re", "Re", "Re", "Re", "Re", "Re", "Re", "Re", "Re", "Re", "Re", "Re", "Re", "Re", "Re", "Re", "Re", "Re", "Re", "Re", "Re", "Re", "Re", "Re", "Re", "Re", "Re", "Re", "Re", "Re", "Re", "Re", "Re", "Re", "Re", "Re", "Re", "Re", "Re", "Re", "Re", "Re"], "positions_angstrom": [[-3.511, -5.309, 5.737], [-9.097, -5.309, 5.737], [-3.511, -0.114, 5.737], [-7.66, -2.711, 5.732], [-7.66, -7.906, 5.732], [-2.074, -2.711, 5.732], [-9.349, -1.941, 5.5], [-3.763, 3.254, 5.5], [-3.763, -1.941, 5.5], [-7.411, -4.538, 5.5], [-1.825, 0.658, 5.5], [-7.411, 0.658, 5.5], [-6.493, 0.022, 7.08], [-6.493, -5.173, 7.08], [-0.907, 0.022, 7.08], [-4.68, -7.77, 7.082], [-4.68, 2.621, 7.082], [-4.68, -2.575, 7.082], [-6.534, -1.95, 7.118], [-6.534, -7.146, 7.118], [-6.534, 3.245, 7.118], [-10.225, -4.547, 7.119], [-4.639, 0.648, 7.119], [-4.639, -4.547, 7.119], [-3.724, -5.197, 8.748], [-9.31, -5.197, 8.748], [-3.724, -0.002, 8.748], [-7.448, -2.6, 8.748], [-7.448, -7.795, 8.748], [-1.862, -2.6, 8.748], [-9.31, -1.973, 8.748], [-3.724, 3.222, 8.748], [-3.724, -1.973, 8.748], [-7.448, -4.571, 8.748], [-1.862, 0.624, 8.748], [-7.448, 0.624, 8.748], [-6.568, 0.005, 10.365], [-6.512, -5.239, 10.315], [-0.954, -0.035, 10.339], [-6.447, -1.961, 10.307], [-6.534, -7.205, 10.471], [-6.516, 3.186, 10.41], [-4.659, -7.769, 10.351], [-4.632, 2.611, 10.373], [-4.612, -2.665, 10.344], [-10.302, -4.548, 10.299], [-4.692, 0.633, 10.4], [-4.653, -4.63, 10.405], [-3.931, -5.264, 12.122], [-9.314, -5.167, 11.803], [-3.637, -0.121, 11.775], [-9.271, -2.05, 12.006], [-3.625, 3.229, 11.964], [-3.65, -2.018, 11.977], [-7.335, -2.557, 11.894], [-7.365, -7.786, 12.155], [-1.78, -2.705, 12.056], [-7.488, -4.54, 11.884], [-1.9, 0.644, 11.971], [-7.575, 0.537, 11.99], [-7.199, -0.245, 13.69], [-6.949, -4.718, 13.697], [-1.15, -0.008, 13.608], [-3.846, -8.106, 13.721], [-4.4, 3.48, 13.697], [-4.435, -2.513, 13.682], [-6.308, -1.972, 13.461], [-6.689, -7.775, 14.24], [-6.426, 3.224, 13.576], [-10.324, -4.807, 13.487], [-4.799, 0.782, 14.614], [-4.94, -4.534, 13.615], [-11.621, 3.115, 15.769], [-8.576, -0.947, 15.885], [-8.11, -3.73, 15.893], [-11.027, 0.361, 15.776], [-10.786, -2.403, 15.828], [-10.233, -5.228, 15.781], [-9.772, -8.144, 15.895], [-13.231, -1.345, 15.647], [-12.846, -3.969, 15.833], [-12.391, -6.911, 15.668], [-12.001, -9.666, 15.896], [-14.894, -5.749, 15.764], [-8.852, 1.846, 15.896], [-6.93, -0.804, 17.935], [-9.527, 0.414, 17.983], [-9.096, -2.392, 18.027], [-12.079, 1.616, 17.926], [-11.704, -1.134, 17.913], [-11.244, -3.974, 17.905], [-10.844, -6.752, 17.88], [-8.681, -5.187, 17.983], [-13.816, -2.756, 17.973], [-13.381, -5.59, 17.948], [-12.941, -8.344, 17.995], [-10.355, -9.606, 18.022], [-9.957, 3.222, 17.905], [-11.537, 3.098, 20.203], [-8.529, -0.898, 20.203], [-8.099, -3.696, 20.203], [-11.107, 0.301, 20.203], [-10.678, -2.497, 20.203], [-10.248, -5.294, 20.203], [-9.818, -8.092, 20.203], [-13.256, -1.298, 20.203], [-12.826, -4.095, 20.203], [-12.396, -6.893, 20.203], [-11.967, -9.69, 20.203], [-14.974, -5.694, 20.203], [-8.959, 1.9, 20.203], [-6.953, -0.765, 22.428], [-9.532, 0.434, 22.428], [-9.102, -2.364, 22.428], [-12.11, 1.633, 22.428], [-11.68, -1.165, 22.428], [-11.25, -3.962, 22.428], [-10.821, -6.76, 22.428], [-8.672, -5.161, 22.428], [-13.829, -2.763, 22.428], [-13.399, -5.561, 22.428], [-12.969, -8.358, 22.428], [-10.391, -9.557, 22.428], [-9.961, 3.232, 22.428]]}, "structure_relaxed_by_DFT": {"cell_angstrom": [[-5.586, 5.195, 0.0], [-5.586, -10.391, 0.0], [0.0, 0.0, 27.928]], "elements": ["Zn", "Zn", "Zn", "Zn", "Zn", "Zn", "O", "O", "O", "O", "O", "O", "Zn", "Zn", "Zn", "Zn", "Zn", "Zn", "O", "O", "O", "O", "O", "O", "Zn", "Zn", "Zn", "Zn", "Zn", "Zn", "O", "O", "O", "O", "O", "O", "Zn", "Zn", "Zn", "O", "O", "O", "Zn", "Zn", "Zn", "O", "O", "O", "Zn", "Zn", "Zn", "O", "O", "O", "Zn", "Zn", "Zn", "O", "O", "O", "Zn", "Zn", "Zn", "Zn", "Zn", "Zn", "O", "O", "O", "O", "O", "O", "Re", "Re", "Re", "Re", "Re", "Re", "Re", "Re", "Re", "Re", "Re", "Re", "Re", "Re", "Re", "Re", "Re", "Re", "Re", "Re", "Re", "Re", "Re", "Re", "Re", "Re", "Re", "Re", "Re", "Re", "Re", "Re", "Re", "Re", "Re", "Re", "Re", "Re", "Re", "Re", "Re", "Re", "Re", "Re", "Re", "Re", "Re", "Re", "Re", "Re", "Re", "Re"], "positions_angstrom": [[-3.511, -5.309, 5.737], [-9.097, -5.309, 5.737], [-3.511, -0.114, 5.737], [-7.66, -2.711, 5.732], [-7.66, -7.906, 5.732], [-2.074, -2.711, 5.732], [-9.349, -1.941, 5.5], [-3.763, 3.254, 5.5], [-3.763, -1.941, 5.5], [-7.411, -4.538, 5.5], [-1.825, 0.658, 5.5], [-7.411, 0.658, 5.5], [-6.493, 0.022, 7.08], [-6.493, -5.173, 7.08], [-0.907, 0.022, 7.08], [-4.68, -7.77, 7.082], [-4.68, 2.621, 7.082], [-4.68, -2.575, 7.082], [-6.534, -1.95, 7.118], [-6.534, -7.146, 7.118], [-6.534, 3.245, 7.118], [-10.225, -4.547, 7.119], [-4.639, 0.648, 7.119], [-4.639, -4.547, 7.119], [-3.724, -5.197, 8.748], [-9.31, -5.197, 8.748], [-3.724, -0.002, 8.748], [-7.448, -2.6, 8.748], [-7.448, -7.795, 8.748], [-1.862, -2.6, 8.748], [-9.31, -1.973, 8.748], [-3.724, 3.222, 8.748], [-3.724, -1.973, 8.748], [-7.448, -4.571, 8.748], [-1.862, 0.624, 8.748], [-7.448, 0.624, 8.748], [-6.562, 0.004, 10.368], [-6.503, -5.246, 10.315], [-0.962, -0.03, 10.36], [-6.447, -1.953, 10.286], [-6.534, -7.207, 10.456], [-6.52, 3.194, 10.392], [-4.66, -7.778, 10.359], [-4.64, 2.612, 10.379], [-4.62, -2.661, 10.354], [-10.313, -4.548, 10.275], [-4.689, 0.634, 10.385], [-4.656, -4.619, 10.37], [-3.92, -5.262, 12.09], [-9.313, -5.162, 11.789], [-3.647, -0.105, 11.79], [-9.272, -2.039, 11.986], [-3.617, 3.242, 11.932], [-3.661, -2.001, 11.955], [-7.343, -2.547, 11.885], [-7.363, -7.781, 12.167], [-1.793, -2.69, 12.061], [-7.497, -4.515, 11.83], [-1.915, 0.657, 11.964], [-7.58, 0.557, 11.952], [-7.193, -0.218, 13.664], [-6.917, -4.78, 13.633], [-1.144, 0.006, 13.616], [-3.887, -8.124, 13.702], [-4.454, 3.484, 13.658], [-4.48, -2.53, 13.648], [-6.336, -1.938, 13.429], [-6.644, -7.753, 14.173], [-6.434, 3.247, 13.553], [-10.327, -4.766, 13.438], [-4.793, 0.892, 14.628], [-4.963, -4.525, 13.526], [-11.61, 3.132, 15.768], [-8.578, -0.91, 15.874], [-8.044, -3.776, 15.844], [-11.011, 0.395, 15.775], [-10.757, -2.394, 15.826], [-10.227, -5.217, 15.793], [-9.766, -8.035, 15.915], [-13.234, -1.356, 15.556], [-12.802, -3.96, 15.842], [-12.38, -6.874, 15.748], [-12.016, -9.623, 15.871], [-14.931, -5.68, 15.76], [-8.855, 1.882, 15.872], [-6.904, -0.793, 17.904], [-9.502, 0.423, 17.948], [-9.074, -2.401, 17.955], [-12.075, 1.636, 17.908], [-11.685, -1.124, 17.867], [-11.225, -3.97, 17.913], [-10.834, -6.743, 17.922], [-8.658, -5.18, 17.9], [-13.784, -2.769, 17.942], [-13.366, -5.573, 17.901], [-12.938, -8.341, 17.949], [-10.348, -9.587, 17.956], [-9.952, 3.232, 17.885], [-11.53, 3.14, 20.186], [-8.522, -0.857, 20.186], [-8.092, -3.654, 20.186], [-11.1, 0.342, 20.186], [-10.671, -2.455, 20.186], [-10.241, -5.253, 20.186], [-9.811, -8.05, 20.186], [-13.249, -1.256, 20.186], [-12.819, -4.054, 20.186], [-12.39, -6.851, 20.186], [-11.96, -9.649, 20.186], [-14.968, -5.652, 20.186], [-8.952, 1.941, 20.186], [-6.946, -0.724, 22.411], [-9.525, 0.476, 22.411], [-9.095, -2.322, 22.411], [-12.103, 1.674, 22.411], [-11.673, -1.123, 22.411], [-11.244, -3.921, 22.411], [-10.814, -6.718, 22.411], [-8.665, -5.12, 22.411], [-13.822, -2.722, 22.411], [-13.392, -5.519, 22.411], [-12.962, -8.317, 22.411], [-10.384, -9.516, 22.411], [-9.954, 3.273, 22.411]]}, "notes_on_the_results": {"known_limit": "The size of a negative barrier is unsure. Such a value says only that this method finds no barrier, with r²SCAN+rVV10's Fermi level above even HSE06's bulk conduction edge. Electrons can then enter the ceramic and bend its bands over 1 to 3 nm, so the value depends on the depth at which it's read, which here is the middle of a thin slab. On TiO₂ and titanates, and less so on NaTaO₃ and WO₃, a negative value may come more from the line-up than from bending, as it depends on which atoms place the edge. Which atoms place the edge correctly wasn't established.", "warnings": ["This interface has reacted: the film has pulled 1 O out of place, breaking each one's shortest bond to the ceramic. So these works are not those of an intact interface.", "The ceramic's top, from which the height is taken, is at its highest O, and 1.03 Å above the bare face's. Of the atoms in its outer 1 Å, 2 of 6 O have risen by 0.58 to 1.03 Å, 6 of 6 Zn have risen by 0.26 to 0.35 Å and 2 of 6 O have sunk by 0.16 to 0.17 Å. The rest have kept their heights within 0.1 Å."]}, "run_times": ["search of a film's placings with PET-MAD (124 atoms): 80 s on 16 vCPUs (AMD EPYC).", "r²SCAN+rVV10 relaxation of a slab, 6 runs (52 to 124 atoms): 36 to 721 s each on 16 vCPUs (AMD EPYC, Intel Xeon).", "r²SCAN+rVV10 levels of a slab (124 atoms): 222 s on 16 vCPUs (Intel Xeon)."]}